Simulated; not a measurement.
{"material": "amorphous Si₃N₄", "defect": "Pb in place of Si", "method": "These results are calculated by density functional theory, in the hybrid HSE06 unless a key names another functional. The film is modelled by 6 periodic cells, with no surface, which were chosen from 32 for a low energy, a wide gap and few dangling bonds. First learned NEP potentials quenched them from the melt at about 20 K/ps and a chosen density, with springs against gas molecules, and the learned PET-MAD-S 1.6 annealed those. r²SCAN then aged each by keeping whichever of over 100 local disturbances lowered it, and r²SCAN+rVV10 relaxed it to zero stress. Plain r²SCAN then relaxed its atoms once more. Each site is a random Si atom of a cell. The film only relaxes about the defect, and isn't melted or annealed with it, so an impurity that was there during growth may be bonded otherwise. Our plane-wave PAW DFT code relaxed each charge at fixed volume and spin, first in r²SCAN (500 eV) from distorted starts and from the neighbouring charges' structures, and then in HSE06 (450 eV) from the best of those, at Γ. Spin–orbit coupling and zero-point motion are left out. Charged cells have Kumagai and Oba's correction, and vertical levels that of Gake et al., both in our own code, with the film's dielectric constants from perturbation theory in r²SCAN, at Γ in one to three of its cells.", "known_error": "In our tests, mostly on vacancies, H and main-group guests in oxides and nitrides, a site's thermodynamic level in HSE06 moved by 0.05 eV in VASP at the same structures (root mean square), by 0.2 in a cell four times as large, and by 0.2 with 60% more starts, which moved a mean of six sites by 0.1. Most hardly moved, and a few by 1 eV or more. Those starts moved HSE06's vertical levels by 0.4 eV, and formation energies in both HSE06 and r²SCAN by 0.2, apart from two sites in Si₃N₄. Where we compared them, HSE06's gaps of such cells lay from about 1.5 eV under measured ones (SiO₂ and AlN) to about 1 over (Nb₂O₅), so whether a level near an edge is in a real film's gap isn't settled.", "check_against_measurements": "We found no measured level of an identified defect in an amorphous nitride. In HSE06, eleven vertical levels in amorphous oxides were 0.9 eV from measured absorption, photoemission and detrapping energies (root mean square), which misses our bar of 0.6, though an absorption also has the attraction that these leave out. The error in a change was 1.2 eV, against 2.1 for predicting none. HSE06's thermodynamic levels in two silicate glasses failed against redox potentials in melts: under 80% of pairs were in order, and changes were worse than predicting none. A melt compensates each charge and these cells don't, and the errors follow the defect's charge, by about 1 eV for each unit.", "definitions": "A level is the Fermi level at which two relaxed charges are equal in energy, whatever barrier lies between them. A vertical level keeps the atoms of its first charge, and has no attraction between electron and hole. Each method's edges are its own highest filled and lowest empty levels of the same cell with nothing added. They can be tail states, and they and the film's own traps can lie on the miscoordinated atoms that a fast quench leaves. U is the level at which a charge gains an electron less that at which it loses one. It is given only at sites where every carrier is on or beside the defect, and the spin on the Pb changes in both steps with no bond between anions made or broken, so its mean needn't be the difference of the mean levels. A carrier counts as spread if under about half of it lies in a sphere of 15 atoms' volume. So small a cell can't hold a shallow, hydrogen-like state. A state with no unpaired electron is spin-restricted. Each method has its own state of each charge, which is the lowest that it found, except that one with a spread carrier has to be 0.7 eV lower to count, and one with a carrier trapped elsewhere 0.5 eV. Charges that weren't tried can be lower, as the film itself can trap further carriers. A bond is any contact within 0.45 Å of the covalent radii's sum that no third atom bridges at over 80°. Formation energies have the Fermi level at the method's own valence edge, and exchange atoms with fcc Pb and Si. They leave out what the glass itself gained, where undoing the defect shows a gain. If the Pb held all the change, its formal valence would be the charge plus 4. An atom's spin or share is that in its Voronoi cell.", "charges_tried": ["+1", "0", "−1", "−2"], "site": "4 of 6", "place_angstrom": [2.93, 5.1, 4.26], "bonds_of_the_Si_that_was_there_in_r2scan": "N at 1.74, N at 1.75, N at 1.82, N at 1.90 Å", "the_host_cells_atoms_by_number_of_bonds_in_r2scan": {"N": {"2": 3, "3": 56, "4": 5}, "Si": {"4": 46, "5": 2}}, "structure_before_relaxing_made_from_the_r2scan_host": {"lattice_angstrom": [[10.895, -0.11, -0.23], [-0.111, 10.593, 0.037], [-0.231, 0.037, 10.568]], "positions_angstrom": {"N1": [8.18, 4.23, 0.93], "N2": [6.52, 0.1, 9.46], "N3": [7.82, 9.2, 4.79], "N4": [3.16, 2.53, 0.58], "N5": [0.16, 4.86, 8.09], "N6": [5.73, 0.32, 6.84], "N7": [5.23, 3.56, 2.25], "N8": [5.9, 0.13, 4.06], "N9": [1.57, 10.33, 7.78], "N10": [7.11, 6.58, 0.59], "N11": [5.29, 4.15, 7.15], "N12": [2.09, 9.65, 10.44], "N13": [7.27, 9.54, 2.02], "N14": [4.32, 7.58, 6.56], "N15": [3.23, 3.65, 5.17], "N16": [2.48, 4.24, 2.72], "N17": [7.47, 2.34, 8.16], "N18": [1.25, 0.19, 2.22], "N19": [9.86, 2.35, 6.88], "N20": [9.54, 6.27, 9.98], "N21": [8.59, 1.46, 0.4], "N22": [4.88, 6.47, 9.06], "N23": [1.02, 7.09, 6.51], "N24": [9.58, 3.28, 4.01], "N25": [4.81, 5.26, 4.49], "N26": [6.9, 1.74, 2.34], "N27": [1.92, 1.7, 6.45], "N28": [6.91, 8.38, 7.76], "N29": [8.71, 10.39, 7.96], "N30": [4.51, 9.2, 8.72], "N31": [4.66, 8.19, 0.63], "N32": [4.71, 6.1, 1.79], "N33": [8.92, 7.16, 2.11], "N34": [7.29, 5.13, 8.63], "N35": [2.18, 9.92, 4.8], "N36": [9.76, 3.53, 9.56], "N37": [10.87, 2.75, 1.55], "N38": [7.17, 5.26, 3.31], "N39": [8.37, 8.78, 10.25], "N40": [5.85, 2.62, 10.38], "N41": [7.79, 4.11, 5.99], "N42": [1.22, 1.8, 4.05], "N43": [1.27, 2.48, 8.97], "N44": [5.33, 8.03, 3.6], "N45": [9.33, 7.93, 6.5], "N46": [3.6, 4.05, 9.38], "N47": [-0.28, 8.82, 8.97], "N48": [2.66, 8.55, 2.48], "N49": [1.31, 4.8, 0.21], "N50": [10.42, 10.21, 5.78], "N51": [2.99, 6.85, 4.39], "N52": [9.47, 0.51, 3.03], "N53": [5.72, 2.46, 4.88], "N54": [2.82, 5.52, 7.28], "N55": [0.02, 5.5, 2.73], "N56": [2.38, 7.81, 8.79], "N57": [3.78, 1.49, 3.0], "N58": [8.13, 1.24, 5.53], "N59": [3.88, 1.31, 8.79], "N60": [9.49, 5.95, 4.81], "N61": [0.95, 4.51, 5.32], "N62": [0.29, 7.95, 4.06], "N63": [0.25, 8.2, 1.18], "N64": [6.75, 6.78, 5.57], "Si65": [7.53, 9.54, 8.91], "Si66": [2.08, 3.61, 10.06], "Si67": [6.29, 0.96, 5.51], "Si68": [5.5, 5.11, 2.94], "Si69": [5.27, 7.87, 7.98], "Si70": [10.62, 7.15, 2.35], "Si71": [8.03, 5.71, 1.96], "Si72": [4.94, 7.01, 5.02], "Si73": [5.34, 6.65, 0.23], "Si74": [1.35, 0.1, 6.06], "Si75": [7.65, 8.09, 6.18], "Si76": [7.79, 5.53, 4.99], "Si77": [4.2, 5.05, 8.19], "Si78": [5.13, 0.16, 8.33], "Si79": [10.46, 7.28, 5.35], "Si80": [6.63, 3.06, 1.33], "Si81": [-0.21, 3.17, 8.38], "Si82": [4.85, 3.74, 5.55], "Si83": [8.1, 0.59, 1.91], "Si84": [1.75, 2.88, 5.28], "Si85": [2.38, 0.58, 3.5], "Si86": [2.02, 8.28, 4.08], "Si87": [7.11, 1.65, 9.69], "Si88": [3.44, 8.7, 9.91], "Si89": [10.62, 5.05, 9.49], "Si90": [6.99, 3.97, 7.55], "Si91": [8.9, 2.9, 5.45], "Si92": [9.89, 9.35, 7.28], "Si93": [9.53, 2.9, 0.5], "Si94": [7.93, 5.56, 10.0], "Si95": [7.91, 8.21, 1.15], "Si96": [9.12, -0.08, 4.68], "Si97": [0.98, 4.37, 1.87], "Si98": [1.35, 9.15, 8.96], "Si99": [4.19, 7.75, 2.26], "Si100": [2.68, 7.22, 7.19], "Si101": [3.54, 2.98, 2.14], "Si102": [11.0, 1.32, 2.58], "Si103": [5.48, 1.63, 3.37], "Si104": [6.51, 9.3, 3.63], "Si105": [1.56, 9.36, 1.39], "Si106": [1.18, 5.39, 6.84], "Si107": [2.27, 1.35, 8.1], "Si108": [10.42, 4.69, 4.07], "Si109": [8.53, 1.32, 7.27], "Si110": [9.9, 7.98, 10.1], "Si111": [4.21, 2.55, 9.93], "Pb112": [2.93, 5.1, 4.26]}}, "gap_in_hse06_ev": 4.14, "gap_in_r2scan_ev": 3.26, "levels": [{"charges": "+1/0", "above_valence_edge_in_hse06_ev": 0.4, "below_conduction_edge_in_hse06_ev": 3.74, "above_valence_edge_in_r2scan_ev": -0.08, "notes_on_hse06": ["Here a carrier lies mainly on the film's atoms beyond the defect's first neighbours at charge +1, in a trap that the film has anyway or that the defect made."]}, {"charges": "0/−1", "above_valence_edge_in_hse06_ev": 1.69, "below_conduction_edge_in_hse06_ev": 2.45, "above_valence_edge_in_r2scan_ev": 1.01}, {"charges": "−1/−2", "above_valence_edge_in_hse06_ev": 1.88, "below_conduction_edge_in_hse06_ev": 2.25, "above_valence_edge_in_r2scan_ev": 1.34}], "vertical_levels": [{"from_charge": "0", "to_charge": "−1", "above_valence_edge_in_hse06_ev": 2.84, "below_conduction_edge_in_hse06_ev": 1.3}, {"from_charge": "−1", "to_charge": "0", "above_valence_edge_in_hse06_ev": 0.65, "below_conduction_edge_in_hse06_ev": 3.48}, {"from_charge": "−1", "to_charge": "−2", "above_valence_edge_in_hse06_ev": 2.88, "below_conduction_edge_in_hse06_ev": 1.26}, {"from_charge": "−2", "to_charge": "−1", "above_valence_edge_in_hse06_ev": 0.85, "below_conduction_edge_in_hse06_ev": 3.29}], "u_by_charge_in_hse06_ev": {"−1": 0.19}, "states_in_hse06": [{"charge": "+1", "unpaired_electrons": 1, "carriers": "some trapped elsewhere in the film", "lowest_of_the_charges_tried_at_fermi_levels": "below 0.40 eV", "formation_energy_in_r2scan_ev": 4.99, "correction_included_in_hse06_ev": 0.41, "bonds_of_the_added_Pb": "N at 2.09, N at 2.11, N at 2.14, N at 2.32, N at 2.37 Å", "atoms_with_most_spin": [{"atom": "N6", "spin": 0.75, "from_the_added_atom_angstrom": 6.5, "bonds": "Si at 1.65, Si at 1.69 Å"}, {"atom": "N17", "spin": 0.12, "from_the_added_atom_angstrom": 6.9, "bonds": "Si at 1.73, Si at 1.74, Si at 1.83 Å"}], "other_minima": [{"uncorrected_energy_over_this_in_hse06_ev": 0.53, "unpaired_electrons": 1, "carriers": "on or beside the defect"}], "unpaired_electrons_tried_in_either_method": [1], "starts": {"HSE06": 3, "r²SCAN": 15}, "largest_force_ev_per_angstrom": 0.019, "relaxed_positions_of_atoms_that_moved_over_0.15_angstrom": {"N6": [5.87, 0.4, 6.91], "N12": [2.09, 9.5, 10.39], "N14": [4.55, 7.51, 6.61], "N15": [3.25, 3.52, 5.09], "N16": [2.4, 4.08, 2.53], "N25": [4.91, 5.36, 4.56], "N51": [2.96, 7.3, 4.89], "N56": [2.45, 7.83, 8.54], "N61": [0.85, 4.42, 5.44], "Si72": [5.19, 7.04, 5.09], "Si86": [1.98, 8.49, 4.1], "Si88": [3.45, 8.6, 9.79], "Si100": [2.77, 7.23, 6.85], "Pb112": [2.62, 5.36, 4.19]}}, {"charge": "0", "unpaired_electrons": 0, "lowest_of_the_charges_tried_at_fermi_levels": "above 0.40 eV and below 1.69 eV", "formation_energy_in_r2scan_ev": 4.91, "bonds_of_the_added_Pb": "N at 2.10, N at 2.11, N at 2.13, N at 2.31, N at 2.37 Å", "unpaired_electrons_tried_in_either_method": [0], "starts": {"HSE06": 1, "r²SCAN": 14}, "largest_force_ev_per_angstrom": 0.022, "relaxed_positions_of_atoms_that_moved_over_0.15_angstrom": {"N12": [2.1, 9.5, 10.4], "N14": [4.56, 7.49, 6.62], "N16": [2.41, 4.08, 2.53], "N25": [4.93, 5.35, 4.57], "N51": [2.97, 7.3, 4.9], "N56": [2.46, 7.83, 8.55], "N61": [0.85, 4.42, 5.45], "N64": [6.91, 6.81, 5.57], "Si72": [5.21, 7.03, 5.11], "Si86": [1.99, 8.49, 4.11], "Si100": [2.79, 7.23, 6.86], "Pb112": [2.64, 5.35, 4.21]}}, {"charge": "−1", "unpaired_electrons": 1, "carriers": "on or beside the defect", "lowest_of_the_charges_tried_at_fermi_levels": "above 1.69 eV and below 1.88 eV", "formation_energy_in_r2scan_ev": 5.92, "correction_included_in_hse06_ev": 0.0, "bonds_of_the_added_Pb": "N at 2.21, N at 2.21, N at 2.35, N at 2.40, N at 2.49 Å", "atoms_with_most_spin": [{"atom": "N51", "spin": 0.42, "from_the_added_atom_angstrom": 2.3, "bonds": "Si at 1.71, Si at 1.83, Si at 2.19, Pb at 2.35 Å"}, {"atom": "Pb112", "spin": 0.22}, {"atom": "N16", "spin": 0.13, "from_the_added_atom_angstrom": 2.2, "bonds": "Si at 1.65, Si at 1.65, Pb at 2.21 Å"}], "unpaired_electrons_tried_in_either_method": [1], "starts": {"HSE06": 1, "r²SCAN": 19}, "largest_force_ev_per_angstrom": 0.017, "relaxed_positions_of_atoms_that_moved_over_0.15_angstrom": {"N4": [3.21, 2.44, 0.47], "N12": [2.11, 9.5, 10.41], "N14": [4.65, 7.36, 6.73], "N16": [2.36, 3.96, 2.5], "N25": [4.95, 5.36, 4.59], "N28": [7.05, 8.35, 7.84], "N30": [4.64, 9.13, 8.76], "N35": [2.14, 10.12, 4.8], "N51": [3.07, 7.54, 5.09], "N56": [2.48, 7.86, 8.55], "N61": [0.8, 4.38, 5.48], "N64": [6.93, 6.82, 5.56], "Si69": [5.44, 7.77, 8.12], "Si72": [5.19, 7.04, 5.14], "Si86": [2.02, 8.53, 4.17], "Si97": [0.89, 4.25, 1.8], "Si100": [2.82, 7.24, 6.87], "Pb112": [2.6, 5.45, 4.12]}}, {"charge": "−2", "unpaired_electrons": 0, "carriers": "on or beside the defect", "lowest_of_the_charges_tried_at_fermi_levels": "above 1.88 eV", "formation_energy_in_r2scan_ev": 7.26, "correction_included_in_hse06_ev": 0.41, "bonds_of_the_added_Pb": "N at 2.25, N at 2.27, N at 2.44, N at 2.56 Å", "unpaired_electrons_tried_in_either_method": [0, 2], "starts": {"HSE06": 1, "r²SCAN": 32}, "largest_force_ev_per_angstrom": 0.026, "relaxed_positions_of_atoms_that_moved_over_0.15_angstrom": {"N4": [3.25, 2.47, 0.41], "N12": [2.13, 9.48, 10.44], "N14": [4.71, 6.94, 6.93], "N15": [3.22, 3.55, 5.06], "N16": [2.33, 3.9, 2.47], "N22": [4.9, 6.42, 9.3], "N25": [4.94, 5.36, 4.61], "N28": [7.05, 8.34, 7.86], "N30": [4.63, 9.11, 8.72], "N35": [2.12, 10.16, 4.8], "N37": [10.74, 2.68, 1.51], "N46": [3.57, 4.08, 9.23], "N48": [2.74, 8.55, 2.61], "N51": [3.26, 7.75, 5.3], "N56": [2.47, 7.83, 8.58], "N61": [0.76, 4.36, 5.48], "N64": [6.9, 6.85, 5.56], "Si69": [5.47, 7.72, 8.19], "Si72": [5.08, 7.04, 5.22], "Si73": [5.36, 6.65, 0.39], "Si77": [4.23, 5.2, 8.07], "Si86": [2.13, 8.53, 4.27], "Si88": [3.5, 8.58, 9.84], "Si97": [0.89, 4.23, 1.78], "Si99": [4.3, 7.85, 2.32], "Si100": [2.81, 7.21, 6.92], "Si101": [3.54, 2.9, 1.99], "Si111": [4.23, 2.59, 9.75], "Pb112": [2.57, 5.48, 4.05]}}]}